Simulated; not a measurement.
{"formula": "VWSb", "space_group": "I4/mmm", "property": "magnetic ground state among collinear orders", "method": {"name": "r²SCAN+rVV10", "program": "dft", "known_error": "On metals of V to Ni other than oxides and halides in our tests, it told rightly whether a magnet has a net moment or is an antiferromagnet in 82 of 96, made strong magnets' net moments 14% too large on average, and gave moments to 13 of 22 that have no magnetic order. Its competing phases and elements may have used any of our builds. Put on one zero, their energies agreed within 0.13 meV per atom in nine of ten, but about one magnetic run in fifty ended in another state."}, "notes": ["The moments are spins alone, and a site's is that within a sphere whose radius is about 0.4 of its atom's shortest bond.", "The values with spin–orbit coupling rest on a further run, with no atom moved and the spins started along c. All the others leave it out.", "Plain r²SCAN's moments in the antiferromagnetic metals that we tested were about right where the measured ones are large, but 1 to 2 μB too high where those are about 2 μB or less. Plain r²SCAN also gives moments, small or large, to many metals that have no magnetic order."], "caution": "Some of these results are doubtful; see the notes after them.", "values": {"magnetic_order": "antiferromagnetic", "kind_of_order_is_decided_in_this_method": true, "net_moment_μB_per_formula_unit": 0.0, "site_moments_μB": {"V": [0.6, -0.6], "W": [0.08, -0.08]}, "with_spin_orbit": {"sizes_of_spin_moments_μB": {"V": 0.6}}, "without_it_on_the_same_k_points": {"sizes_of_spin_moments_μB": {"V": 0.63}}, "list_of_orders": [{"order": "the ground state's order (spins opposed in none of the V–V pairs at 3.19 Å, none at 4.88 Å and all at 6.92 Å)", "energy_meV_per_magnetic_atom": -5.9}, {"order": "parallel spins (0.4 μB on V)", "energy_meV_per_magnetic_atom": 0}, {"order": "spins opposed in none of the V–V pairs at 3.19 Å, all at 4.88 Å and all at 6.92 Å (0.7 μB on V)", "energy_meV_per_magnetic_atom": 5.6}, {"order": "spins opposed in half of the V–V pairs at 3.19 Å, 1/4 at 4.88 Å and none at 6.92 Å (0.2 μB on V)", "energy_meV_per_magnetic_atom": 11.5}]}, "structure": {"cell": {"a": 3.192, "c": 22.545}, "sites": [["V", "4e", 0, 0, 0.1539], ["W", "4e", 0, 0, 0.2857], ["Sb", "4e", 0, 0, 0.4206]], "relaxed_in": "r²SCAN+rVV10", "starting_structure": "a calculated one from the Alexandria database"}, "ground_state": {"method": "r²SCAN+rVV10", "program": "dft", "energy_above_hull_meV_per_atom": 147}, "notes_on_the_results": {"notes": ["By their coarse meshes of k-points, the list's energies can be several meV off.", "Spins are parallel out to 6.65 Å, and opposed in all of the V–V pairs at 6.94 Å and in none at 7.14 Å. The spins form (001) layers 4.3 to 6.9 Å apart, two up and two down.", "This is the lowest state found from ten collinear starts. The list's distances and energies, per V, are from rougher runs with fewer k-points, on the structure relaxed from parallel spins. With the two compared states relaxed and with the full k-points, this state lies 8.0 meV per V below parallel spins. The list leaves out the state without moments, which lies at +12.4."]}}